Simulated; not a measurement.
{"formula": "Er3Pt2Ga9", "space_group": "Immm", "property": "relaxed structure and formation energy", "method": {"name": "r²SCAN", "program": "our DFT code", "known_error": "On compounds of trivalent lanthanides with 4f in the core in our tests, it missed measured volumes by 1.5% and five formation enthalpies by 0.1 eV per atom on average. Its competing phases and elements may have used one too. Put on one zero, their energies agreed within 0.13 meV per atom in nine of ten, but about one magnetic run in fifty ended in another state."}, "notes": ["The values with spin–orbit coupling rest on a further run, with no atom moved. All the others leave it out. In our tests on six compounds, our DFT code and VASP differed by 0.01 eV per atom on average in the coupling's effect on the formation energy. The coupling's change in the states at the Fermi level is from a coarse mesh of k-points, which in our tests left it up to 0.06 per eV per atom off.", "The hull is built from a list of measured and predicted phases of these elements, in the same method. Most of those were relaxed by a learned potential and then loosely by DFT, which in a few left the potential's cell as it was.", "The states at the Fermi level are averaged over about 0.1 eV.", "A label such as Er1 counts that element's sites, in the structure's order.", "Our list of phases has no other structure of this formula, so none was compared.", "Er is calculated as trivalent, with its 4f electrons held in the core, so their moment and levels are left out. Its PAW file is pslibrary's, regenerated with an added f projector that was set by agreement with VASP.", "Holding 4f in the core leaves false steps in formation energy from one lanthanide to the next. The energy above the hull mostly cancels these steps. A frozen 4f shell overstates the lanthanides' contraction.", "Its values with spin–orbit coupling are our DFT code's without it, plus the changes that VASP finds in r²SCAN, since our DFT code can't add it with our PAW files that hold 4f electrons in the core."], "values": {"formation_energy_eV_per_atom": -0.748, "energy_above_hull_meV_per_atom": 21, "band_gap_eV": 0.0, "states_at_fermi_level_per_eV_per_atom": 0.27, "unenhanced_sommerfeld_coefficient_mJ_per_K2_per_mol_of_atoms": 0.63, "density_g_per_cm3": 10.05, "volume_Å3_per_atom": 17.93, "magnetic_order_without_4f_moments": "none", "formation_energy_with_spin_orbit_eV_per_atom": -0.738, "band_gap_with_spin_orbit_eV": 0.0, "states_at_fermi_level_with_spin_orbit_per_eV_per_atom": 0.27, "dimensions_of_bonding": 3, "is_polar": false, "nearest_neighbours_Å": {"Ga–Ga": 2.47, "Pt–Ga": 2.53, "Er–Ga": 2.99}, "neighbours": {"Er1": "12 Ga (8 at 3.17 and 4 at 3.20 Å) and 4 Pt at 3.42 Å", "Er2": "10 Ga (2 at 2.99 and 8 at 3.07 Å) and 2 Pt at 3.11 Å", "Pt": "8 Ga (2 at 2.53, 4 at 2.61 and 2 at 3.06 Å) and 4 Er (2 at 3.11 and 2 at 3.42 Å)", "Ga1": "4 Ga at 2.70 Å, 4 Er at 2.99 Å and 4 Pt at 3.06 Å [distorted cuboctahedron]", "Ga2": "2 Pt at 2.61 Å, 4 Ga (3 at 2.63 and 1 at 2.70 Å) and 3 Er (2 at 3.07 and 1 at 3.20 Å) [1 more Ga at 3.17 Å]", "Ga3": "4 Ga (1 at 2.47 and 3 at 2.63 Å), 1 Pt at 2.53 Å and 4 Er (2 at 3.07 and 2 at 3.17 Å)"}, "shortest_distances_of_other_pairs_Å": {"Er–Er": 3.93}, "lowest_mixture_of_other_formulas": [{"formula": "Er4PtGa12", "space_group": "Im-3m", "share_of_atoms": 0.544, "formation_energy_eV_per_atom": -0.664, "structure_is_from": "the Materials Project"}, {"formula": "ErPtGa2", "space_group": "Cmcm", "share_of_atoms": 0.296, "formation_energy_eV_per_atom": -1.024, "structure_is_by_analogy": true}, {"formula": "ErPt3Ga9", "space_group": "R32", "share_of_atoms": 0.16, "formation_energy_eV_per_atom": -0.659, "structure_is_by_analogy": true}], "energy_above_that_mixture_meV_per_atom": 21}, "structure": {"cell": {"a": 4.155, "b": 9.935, "c": 12.164}, "sites": [["Er", "2a", 0, 0, 0], ["Er", "4i", 0, 0, 0.3233], ["Pt", "4h", 0, 0.226, 0.5], ["Ga", "2d", 0.5, 0, 0.5], ["Ga", "8l", 0, 0.2803, 0.1303], ["Ga", "8l", 0, 0.3757, 0.3318]], "relaxed_in": "r²SCAN", "before_relaxation": {"source": "a calculated one from the Materials Project", "space_group": "Immm", "cell": {"a": 4.242, "b": 9.756, "c": 12.357}, "sites": [["Er", "2a", 0, 0, 0], ["Er", "4i", 0, 0, 0.3062], ["Pt", "4h", 0, 0.1929, 0.5], ["Ga", "2d", 0.5, 0, 0.5], ["Ga", "8l", 0, 0.2834, 0.1373], ["Ga", "8l", 0, 0.3701, 0.3435]]}}, "notes_on_the_results": {"notes": ["DFT reaches this structure both by itself and after a learned potential has taken the relaxation's first steps. No distortion of lower symmetry was looked for, except any that an order of spins or orbitals brings, so the crystal may be unstable against one.", "The formation energy is relative to hcp Er (taken without spin, though weak 5d moments would lower that metal by about 20 meV per atom in r²SCAN with 4f frozen), fcc Pt and α-Ga.", "The relaxed crystal is itself among the listed phases, one from the Materials Project, and the Materials Project or the COD lists a sample in its space group.", "No lower state came from starting with parallel or opposed spins.", "Its electrons could fill whole bands, but these overlap the next by at least 1.66 eV."]}, "run_times": {"relaxation_and_ground_state": ["Our DFT code, r²SCAN single point, 10 runs (14 atoms): from 13 s (135 k-points, light settings) to 42 s (135 k-points, spin-polarised, light settings) on 4 vCPUs (AMD EPYC), summing to 4.0 min.", "Our DFT code, r²SCAN single point, 4 runs: from 14 s (14 atoms, 375 k-points) to 32 s (28 atoms, 90 k-points, spin-polarised, light settings) on 16 vCPUs (AMD EPYC), summing to 99 s.", "Our DFT code, r²SCAN relaxation, 3 runs (14 atoms): from 13 s (135 k-points, 5 steps) to 21 s (375 k-points, 4 steps) on 16 vCPUs (AMD EPYC), summing to 50 s.", "Our DFT code, r²SCAN single point with band energies (14 atoms, 192 k-points, bands at 166 k-points): 19 s on 16 vCPUs (AMD EPYC)."]}}